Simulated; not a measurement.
{"formula": "Ba4InTaO8", "space_group": "Cmmm", "property": "lattice thermal conductivity", "of": {"temperature_K": 600}, "method": {"name": "the phonons' Boltzmann equation with three-phonon, four-phonon and isotope scattering, and wave-like tunnelling between branches, on forces from r²SCAN", "program": "The DFT code, phono3py 4.13 and FourPhonon 1.3, with our own scripts for the force constants", "known_error": "In our test of r²SCAN near 300 K on 7 crystals with such strongly damped phonons, it was typically a factor of 1.4 from the measured value, and mostly too low."}, "notes": ["The crystal is taken as perfectly ordered, and any mixing of its elements on one kind of site, as in a solid solution, would usually lower the conductivity, and greatly if their masses differ widely.", "The conductivity is a mean over directions, for the perfect lattice as it is at 0 K, whether or not that survives to this temperature.", "The force constants were fitted to the forces in 100 randomly displaced supercells, with Born charges found by perturbation theory with r²SCAN.", "The strongest bonds set the cubic forces' share, which says little of a loosely held atom.", "The carriers' medians are weighted by the heat that each mode carries, and that of the free path needn't be the product of the other two. These medians follow whichever modes still carry the heat, so more scattering can raise them.", "Branches are counted from the lowest at each wavevector.", "The phonons' mesh has 486 wavevectors, and a listed mode's share of the heat is that of all its equivalent wavevectors together. The modes nearest Γ also stand for the longer waves that the mesh misses, so their shares, and those of the lowest frequencies, depend on the mesh. The four-phonon rates are sampled at random, so the lifetime and share of a mode that is scattered mostly that way can be far off.", "Tunnelling between branches is in the conductivity, and is left out of the shares of the heat and of the medians.", "An element's sites are numbered in the order in which the structure lists them.", "Wavevectors q are in the reciprocal axes of the conventional cell. After ≡ comes the shortest equivalent one.", "The values leave out spin–orbit coupling.", "The remaining notes are on the crystal's structure and ground state.", "In a wide-gap oxide of Ti, V, Nb, Ta, Mo or W, the gap in r²SCAN is typically 0 to 15% below the measured edge of absorption, by our tests."], "caution": "Some of these results are doubtful; see the notes after them.", "structure": {"cell": {"a": 5.885, "b": 13.358, "c": 5.899}, "sites": [["Ba", "4i", 0, 0.3533, 0], ["Ba", "4j", 0, 0.1458, 0.5], ["In", "2a", 0, 0, 0], ["Ta", "2c", 0.5, 0, 0.5], ["O", "4i", 0, 0.1609, 0], ["O", "4j", 0, 0.3485, 0.5], ["O", "8o", 0.2612, 0, 0.2639]], "relaxed_in": "r²SCAN", "starting_structure": "a calculated one, made by putting other elements into a structure from the Materials Project or the Crystallography Open Database and relaxing it with the learned potential PET-OMat"}, "values": {"conductivity_W_per_m_K": 1.8, "conductivity_by_axis_W_per_m_K": {"a": 2.0, "b": 1.5, "c": 1.8}, "isotopically_pure_conductivity_W_per_m_K": 1.8, "conductivity_in_100_nm_grains_W_per_m_K": 1.5, "conductivity_by_axis_within_one_100_nm_grain_W_per_m_K": {"a": 1.7, "b": 1.3, "c": 1.6}, "frequency_below_which_heat_is_carried_in_100_nm_grains_cm-1": {"50%": 60, "90%": 339}, "percent_of_heat_by_the_lowest_three_branches_in_100_nm_grains": 56, "lattice_thermal_diffusivity_mm2_per_s": 0.74, "isochoric_heat_capacity_MJ_per_m3_K": 2.39, "heat_carriers": {"median_free_path_nm": 9.3, "median_speed_km_per_s": 2.5, "median_lifetime_ps": 3.7, "percent_of_heat_capacity_that_carries_half_the_heat": 0.81}, "frequency_below_which_heat_is_carried_cm-1": {"50%": 51, "90%": 316}, "percent_of_heat_by_frequency_cm-1": {"0 to 50": 48, "50 to 100": 21, "100 to 150": 9, "150 to 200": 5, "200 to 250": 3, "250 to 300": 2, "300 to 350": 3, "350 to 400": 2, "400 to 450": 1, "450 to 500": 1, "over 500": 4}, "percent_of_heat_by_branch": {"1": 22, "2": 21, "3": 20, "4": 1, "5": 0, "6": 1, "7 to 42": 35}, "modes_that_carry_the_most_heat": [{"branch": 3, "at": "q = (1/9, 0, 0)", "equivalent_wavevectors": 2, "frequency_cm-1": 32, "speed_km_per_s": 4.9, "lifetime_ps": 17, "percent_of_heat": 3.8}, {"branch": 3, "at": "q = (0, 0, 1/9)", "equivalent_wavevectors": 2, "frequency_cm-1": 32, "speed_km_per_s": 4.9, "lifetime_ps": 15, "percent_of_heat": 3.4}, {"branch": 3, "at": "q = (1/9, 1/3, 0)", "equivalent_wavevectors": 4, "frequency_cm-1": 52, "speed_km_per_s": 4.7, "lifetime_ps": 6.9, "percent_of_heat": 3.0}, {"branch": 3, "at": "q = (1/9, 0, 1/9)", "equivalent_wavevectors": 4, "frequency_cm-1": 45, "speed_km_per_s": 4.8, "lifetime_ps": 7.7, "percent_of_heat": 3.0}, {"branch": 3, "at": "q = (1/9, 1/3, 1/9)", "equivalent_wavevectors": 8, "frequency_cm-1": 60, "speed_km_per_s": 4.5, "lifetime_ps": 3.4, "percent_of_heat": 2.4}, {"branch": 2, "at": "q = (0, 1/3, 0)", "equivalent_wavevectors": 2, "frequency_cm-1": 21, "speed_km_per_s": 2.4, "lifetime_ps": 30, "percent_of_heat": 2.4}, {"branch": 1, "at": "q = (1/9, 0, 0)", "equivalent_wavevectors": 2, "frequency_cm-1": 16, "speed_km_per_s": 2.5, "lifetime_ps": 36, "percent_of_heat": 2.2}, {"branch": 1, "at": "q = (1/9, 1/3, 1/9)", "equivalent_wavevectors": 8, "frequency_cm-1": 32, "speed_km_per_s": 2.5, "lifetime_ps": 9.9, "percent_of_heat": 2.1}], "heat_capacity_weighted_anharmonic_linewidth_percent_of_frequency": 7.8, "cubic_forces_at_classical_thermal_displacements_percent_of_harmonic": 23, "four_phonon_percent_of_heat_carrying_phonons_scattering": 22, "tunnelling_percent_of_conductivity": 28}, "ground_state": {"method": "r²SCAN", "program": "dft", "energy_above_hull_meV_per_atom": 0, "magnetic_order": "none"}, "notes_on_the_results": {"notes": ["The conductivity would be 27% higher without four-phonon scattering, and 1% lower in the relaxation-time approximation.", "Our own correction for the longest sound waves, which phono3py's mesh samples poorly, gives 11% of the conductivity.", "The grains' walls are taken to scatter every phonon. The conductivity in grains includes 0.49 W/(m K) of tunnelling, which was calculated again with the walls' scattering added to the modes' widths. The values by axis within one grain include tunnelling.", "Tunnelling isn't calculated again for the mean values without four-phonon scattering and with one isotope of each element, but is held at 0.49 W/(m K).", "By the fitted force constants, the lowest optical mode at Γ is 64 cm⁻¹, moving the atoms mostly along c, with 64% of its kinetic energy on Ba (62% on Ba2) and 36% on O (19% on O1); and the lowest mode of the waves that double the cell, at the zone-boundary point q = (1, 0, 0) ≡ (0, 1, 0), is 48 cm⁻¹, moving the atoms mostly along a, with 50% of its kinetic energy on Ba (27% on Ba2 and 23% on Ba1), 23% on Ta, 14% on In and 12% on O. A mode can be low because its atoms are heavy, so these shares needn't show which atom is held most loosely.", "At 600 K its phonons are strongly damped. Heat then also shifts their frequencies, which is left out, and can change the value by a third or more.", "A separate calculation of its harmonic spectrum, by frozen waves, found no imaginary mode at its own wavevectors."]}, "run_times": {"this_property": ["Drawing of randomly displaced supercells: 1 s on 4 vCPUs (AMD EPYC).", "r²SCAN single point, 60 runs: from 9 s (56 atoms, 6 k-points) to 24 s (70 atoms, 2×2×2 k-mesh) on 16 vCPUs, summing to 13 min.", "r²SCAN single point, 44 runs: from 13 s (42 atoms, 4 k-points) to 30 s (42 atoms, 2×2×2 k-mesh) on 4 vCPUs (AMD EPYC), summing to 15 min.", "r²SCAN DFPT permittivity and Born charges with their ground state (14 atoms, 36 k-points, further k-points of its own for the field's response): 14 s on 16 vCPUs (AMD EPYC).", "phono3py and FourPhonon, phonon Boltzmann transport with three-phonon scattering and randomly sampled four-phonon processes, after a fit of force constants to given forces (14 atoms, 486 three-phonon q-points): 5.3 min on 16 vCPUs (AMD EPYC).", "Together these used 6.1 vCPU-hours."]}}